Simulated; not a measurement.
{"formula": "Sr3P3N7", "space_group": "P2/c", "property": "relaxed structure and formation energy", "method": {"name": "r²SCAN", "program": "dft", "known_error": "On compounds other than oxides and halides in our tests, it missed measured formation enthalpies by 0.06 eV per atom and volumes by 1.6% on average. Its competing phases and elements may have used any of our builds. Put on one zero, their energies agreed within 0.13 meV per atom in nine of ten, but about one magnetic run in fifty ended in another state."}, "notes": ["A learned potential took the relaxation's first steps, and DFT finished it. No distortion of lower symmetry was looked for, except any that an order of spins or orbitals brings, so the crystal may be unstable against one.", "The hull is built from a list of measured and predicted phases of these elements, in the same method. Most of those were relaxed by a learned potential and then loosely by DFT, which in a few left the potential's cell as it was.", "A label such as Sr1 counts that element's sites, in the structure's order.", "The formation energy is relative to fcc Sr (ferromagnetic in r²SCAN, unlike the real metal; the moments lower that metal by about 8 meV per Sr atom), black P (measured enthalpies usually start from red P or else from white P, which lies higher) and N₂ molecules.", "Our list of phases has no other structure of this formula, so none was compared.", "The gap in r²SCAN is typically 20 to 30% too narrow, by our tests."], "values": {"formation_energy_eV_per_atom": -1.172, "energy_above_hull_meV_per_atom": 0, "cohesive_energy_eV_per_atom": 4.95, "band_gap_eV": 3.73, "gap_is_direct": false, "least_direct_gap_eV": 3.85, "density_g_per_cm3": 4.29, "volume_Å3_per_atom": 13.52, "magnetic_order": "none", "dimensions_of_bonding": 3, "is_polar": false, "nearest_neighbours_Å": {"P–N": 1.59, "Sr–N": 2.5}, "neighbours": {"Sr1": "10 N at 2.73 to 3.07 Å and 2 P at 3.05 Å [2 more P at 3.37 Å]", "Sr2": "8 N at 2.50 to 3.04 Å [1 more N at 3.31 Å]", "P1": "4 N at 1.64 Å", "P2": "4 N at 1.59 to 1.69 Å and 2 Sr at 3.05 and 3.10 Å", "N1": "2 P at 1.64 Å (130° apart) and 2 Sr at 2.67 Å", "N2": "1 P at 1.59 Å and 5 Sr at 2.50 to 2.90 Å", "N3": "2 P at 1.64 and 1.65 Å (126° apart) and 3 Sr (1 at 2.73, 1 at 2.92 and 1 at 3.04 Å)", "N4": "2 P at 1.64 and 1.69 Å (122° apart) and 4 Sr at 2.78 to 3.07 Å"}, "shortest_distances_of_other_pairs_Å": {"Sr–Sr": 3.59}, "lowest_mixture_of_other_formulas": [{"formula": "SrP2N4", "space_group": "P6_3", "share_of_atoms": 0.538, "formation_energy_eV_per_atom": -1.058, "structure_is_from": "the Materials Project"}, {"formula": "Sr2PN3", "space_group": "Cmce", "share_of_atoms": 0.462, "formation_energy_eV_per_atom": -1.204, "structure_is_by_analogy": true}], "energy_above_that_mixture_meV_per_atom": -47}, "structure": {"cell": {"a": 6.897, "b": 7.439, "c": 7.09, "beta": 104.86}, "sites": [["Sr", "2e", 0, 0.0387, 0.25], ["Sr", "4g", 0.2371, 0.3964, 0.9497], ["P", "2f", 0.5, 0.1313, 0.25], ["P", "4g", 0.3257, 0.2068, 0.5754], ["N", "2f", 0.5, 0.7004, 0.25], ["N", "4g", 0.1094, 0.283, 0.5694], ["N", "4g", 0.3267, 0.014, 0.0996], ["N", "4g", 0.3826, 0.2669, 0.3667]], "relaxed_in": "r²SCAN", "before_relaxation": {"source": "a calculated one from the Open Quantum Materials Database", "space_group": "P2/c", "cell": {"a": 6.893, "b": 7.411, "c": 7.066, "beta": 104.97}, "sites": [["Sr", "2e", 0, 0.0375, 0.25], ["Sr", "4g", 0.2368, 0.3966, 0.9508], ["P", "2f", 0.5, 0.1325, 0.25], ["P", "4g", 0.3246, 0.2076, 0.5748], ["N", "2f", 0.5, 0.6983, 0.25], ["N", "4g", 0.1072, 0.2834, 0.5696], ["N", "4g", 0.3258, 0.015, 0.0974], ["N", "4g", 0.3805, 0.2697, 0.365]]}}, "notes_on_the_results": {"notes": ["Through its 10 N, Sr1 shares faces with 6 Sr and 2 P, edges with 2 Sr and 4 P, and corners with 6 Sr and 2 P. Through its 8 N, Sr2 shares faces with 2 Sr and 1 P, edges with 7 Sr and 3 P, and corners with 4 Sr and 4 P. Through its 4 N, P1 shares faces with 2 Sr, edges with 2 Sr, and corners with 4 Sr and 4 P (P–N–P 122 to 126°). Through its 4 N, P2 shares a face with 1 Sr, edges with 4 Sr, and corners with 3 Sr and 3 P (P–N–P 122 to 130°).", "The relaxed crystal is itself among the listed phases, one from OQMD.", "No moments survive from a start with parallel spins.", "The band gap is indirect, from a point near k = (0.09, 0.47, −0.46) to the zone-boundary point k = (0.5, 0.5, 0). The least direct gap lies at a point near k = (0.06, 0, 0.44). Here k is in the reciprocal axes of the conventional cell."]}, "run_times": {"relaxation_and_ground_state": ["The learned potential PET-MAD, first guess at the structure, which DFT may not use (26 atoms): 16 s on 4 vCPUs (AMD EPYC).", "r²SCAN single point, 2 runs (26 atoms): 11 s (30 k-points, spin-polarised) and 18 s (120 k-points) on 16 vCPUs (AMD EPYC).", "r²SCAN relaxation (26 atoms, 30 k-points, 6 steps): 12 s on 16 vCPUs (AMD EPYC).", "r²SCAN single point with band energies, 6 runs (26 atoms, 30 k-points): from 7 s (bands at 15 k-points) to 17 s (bands at 88 k-points) on 16 vCPUs (AMD EPYC), summing to 67 s.", "Together these used 30 vCPU-minutes."]}}